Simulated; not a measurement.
{"formula": "Co2MnS4", "space_group": "Imma", "property": "Bader charges", "method": {"name": "r²SCAN, with Bader's analysis of the density", "program": "our DFT code", "known_error": "In our tests on over 100 crystals, our DFT code's and VASP's mean charges of an element differed by 0.01 e in the median, and by about 0.3 e at most, in perchlorates, where our DFT code's match a calculation with all the electrons."}, "notes": ["Sites are numbered by element in the order of the structure's list, and are given only where an element's atoms differ by 0.05 e or more.", "A Bader charge is not an oxidation state: in a salt it's usually smaller, and in an alloy it also counts how the atoms share the space.", "Our own script averages the atoms' charges, and gives any maximum of the density on a bond between two like atoms of a non-metal or metalloid to those atoms.", "Electrons between the atoms, as in an electride, count as an atom's unless the density has a maximum there.", "The remaining notes are on the crystal's structure and ground state.", "Without a U, r²SCAN can turn an insulating sulfide or selenide with moments into a metal, as r²SCAN did GaV₄S₈ in our tests, though most such metals had no gap in HSE06 either.", "r²SCAN can give a metal moments that are too large, or that the real one lacks, and can choose the wrong order."], "values": {"mean_charges_e": {"Co": 0.84, "Mn": 1.32, "S": -0.75}, "charges_of_unlike_sites_e": {"S1": -0.78, "S2": -0.72}, "mean_basin_volumes_Å3": {"Co": 10.9, "Mn": 9.3, "S": 20.1}}, "structure": {"cell": {"a": 6.788, "b": 6.835, "c": 9.631}, "sites": [["Co", "4a", 0, 0, 0], ["Co", "4e", 0, 0.25, 0.6269], ["Mn", "4c", 0.25, 0.25, 0.25], ["S", "8h", 0, 0.0087, 0.2367], ["S", "8i", 0.2253, 0.25, 0.0033]], "relaxed_in": "r²SCAN", "starting_structure": "a calculated one from the Alexandria database"}, "ground_state": {"method": "r²SCAN", "program": "our DFT code", "energy_above_hull_meV_per_atom": 35, "magnetic_order": "ferrimagnetic"}, "notes_on_the_results": {"notes": ["The remaining notes are on the crystal's structure and ground state.", "Another structure of this formula, one built by analogy with a form of NiCo₂S₄, in space group Fd-3m, lies 23 meV per atom below the crystal."]}, "run_times": {"this_property": ["Our DFT code, r²SCAN single point with Bader charges (14 atoms, 400 k-points, spin-polarised): 56 s on 16 vCPUs (AMD EPYC)."]}}